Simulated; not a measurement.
{"material": "amorphous SiO₂", "defect": "Ba in place of Si", "method": "These results are calculated by density functional theory, in the hybrid HSE06 unless a key names another functional. The film is modelled by 6 periodic cells, with no surface, which were chosen from 12 for a low energy, a wide gap and few dangling bonds. First the learned potential PET-MAD-S 1.6 quenched them from the melt at about 80 K/ps, with springs to keep hot anions from pairing. r²SCAN then aged each by keeping whichever of over 100 local disturbances lowered it, and r²SCAN+rVV10 relaxed it to zero stress. Plain r²SCAN then relaxed its atoms once more. Each site is a random Si atom of a cell. The film only relaxes about the defect, and isn't melted or annealed with it, so an impurity that was there during growth may be bonded otherwise. Our plane-wave PAW DFT code relaxed each charge at fixed volume and spin, first in r²SCAN (500 eV) from distorted starts and from the neighbouring charges' structures, and then in HSE06 (450 eV) from the best of those, at the k-point (¼, ¼, ¼), with Γ too for the band edges. Spin–orbit coupling and zero-point motion are left out. Charged cells have Kumagai and Oba's correction, and vertical levels that of Gake et al., both in our own code, with the film's dielectric constants from perturbation theory in r²SCAN, at Γ in one to three of its cells.", "known_error": "In our tests, mostly on vacancies, H and main-group guests in oxides and nitrides, a site's thermodynamic level in HSE06 moved by 0.05 eV in VASP at the same structures (root mean square), by 0.2 in a cell four times as large, and by 0.2 with 60% more starts, which moved a mean of six sites by 0.1. Most hardly moved, and a few by 1 eV or more. Those starts moved HSE06's vertical levels by 0.4 eV, and formation energies in both HSE06 and r²SCAN by 0.2, apart from two sites in Si₃N₄. Where we compared them, HSE06's gaps of such cells lay from about 1.5 eV under measured ones (SiO₂ and AlN) to about 1 over (Nb₂O₅), so whether a level near an edge is in a real film's gap isn't settled.", "check_against_measurements": "In HSE06, eleven vertical levels in amorphous oxides were 0.9 eV from measured absorption, photoemission and detrapping energies (root mean square), which misses our bar of 0.6, though an absorption also has the attraction that these leave out. The error in a change was 1.2 eV, against 2.1 for predicting none. HSE06's thermodynamic levels in two silicate glasses failed against redox potentials in melts: under 80% of pairs were in order, and changes were worse than predicting none. A melt compensates each charge and these cells don't, and the errors follow the defect's charge, by about 1 eV for each unit.", "warnings": ["Some of these results are doubtful; see the notes after them."], "definitions": "A level is the Fermi level at which two relaxed charges are equal in energy, whatever barrier lies between them. A vertical level keeps the atoms of its first charge, and has no attraction between electron and hole. Each method's edges are its own highest filled and lowest empty levels of the same cell with nothing added. They can be tail states, and they and the film's own traps can lie on the miscoordinated atoms that a fast quench leaves. U is the level at which a charge gains an electron less that at which it loses one. It is given only at sites where every carrier is on or beside the defect, and the spin on the Ba changes in both steps with no bond between anions made or broken, so its mean needn't be the difference of the mean levels. A carrier counts as spread if under about half of it lies in a sphere of 15 atoms' volume. So small a cell can't hold a shallow, hydrogen-like state. A state with no unpaired electron is spin-restricted. Each method has its own state of each charge, which is the lowest that it found, except that one with a spread carrier has to be 0.7 eV lower to count, and one with a carrier trapped elsewhere 0.5 eV. Charges that weren't tried can be lower, as the film itself can trap further carriers. A bond is any contact within 0.45 Å of the covalent radii's sum that no third atom bridges at over 80°. Formation energies have the Fermi level at the method's own valence edge, and exchange atoms with bcc Ba and Si. They leave out what the glass itself gained, where undoing the defect shows a gain. If the Ba held all the change, its formal valence would be the charge plus 4. An atom's spin or share is that in its Voronoi cell.", "charges_tried": ["0", "−1", "−2"], "site": "4 of 6", "place_angstrom": [6.13, 6.09, 8.27], "bonds_of_the_Si_that_was_there_in_r2scan": "O at 1.60, O at 1.63, O at 1.63, O at 1.65 Å", "the_host_cells_atoms_by_number_of_bonds_in_r2scan": {"O": {"2": 72}, "Si": {"4": 36}}, "structure_before_relaxing_made_from_the_r2scan_host": {"lattice_angstrom": [[11.41, 0.223, 0.147], [0.223, 12.046, -0.093], [0.147, -0.094, 12.041]], "positions_angstrom": {"O1": [6.45, 6.72, 9.76], "O2": [2.23, 5.91, 9.3], "O3": [4.02, 2.93, 5.45], "O4": [10.4, 8.56, 7.47], "O5": [5.74, 7.65, 3.22], "O6": [7.11, 5.96, 4.76], "O7": [0.32, 7.21, 5.34], "O8": [8.82, 6.35, 10.98], "O9": [1.37, 2.46, 5.57], "O10": [2.19, 7.84, 0.59], "O11": [10.82, 7.59, 9.81], "O12": [8.54, 3.82, 3.38], "O13": [9.56, 9.75, 0.67], "O14": [0.62, 6.13, 2.06], "O15": [2.11, 3.49, 10.1], "O16": [2.99, 0.72, 0.73], "O17": [9.32, 1.79, 11.4], "O18": [7.53, 3.39, 10.34], "O19": [2.1, 5.39, -0.1], "O20": [8.38, 8.29, 9.2], "O21": [4.98, 0.57, 4.84], "O22": [0.73, 9.84, 1.33], "O23": [10.17, 10.09, 9.67], "O24": [11.16, 5.97, 7.54], "O25": [3.62, 11.52, 2.97], "O26": [10.0, 3.88, 6.52], "O27": [7.49, 8.54, 4.92], "O28": [10.43, 8.42, 2.69], "O29": [8.2, 3.86, 0.78], "O30": [3.13, 5.92, 2.19], "O31": [2.86, -0.24, 10.22], "O32": [2.95, 11.1, 7.57], "O33": [11.42, 5.29, 10.76], "O34": [10.65, 7.32, 0.34], "O35": [8.27, 2.16, 5.46], "O36": [7.47, 8.48, 11.68], "O37": [3.11, 10.21, 0.08], "O38": [9.35, 5.94, 2.15], "O39": [6.85, 1.59, 12.06], "O40": [8.44, 2.44, 8.03], "O41": [0.8, 11.22, 8.96], "O42": [5.89, 10.27, 3.75], "O43": [2.76, 7.3, 4.4], "O44": [5.35, 11.64, 11.32], "O45": [9.19, 6.81, 5.99], "O46": [11.1, 11.71, 11.49], "O47": [2.26, 4.69, 4.49], "O48": [6.73, 4.58, 8.16], "O49": [2.59, 4.38, 7.09], "O50": [1.54, 11.88, 5.49], "O51": [7.61, 9.15, 2.22], "O52": [5.39, 0.44, 1.81], "O53": [3.8, 2.08, 2.99], "O54": [6.28, 2.6, 3.87], "O55": [11.81, 1.99, 10.95], "O56": [10.29, 11.2, 2.79], "O57": [11.46, 3.49, 8.66], "O58": [3.84, 10.42, 5.31], "O59": [6.74, 5.4, 2.25], "O60": [1.11, 9.35, 10.81], "O61": [11.14, 1.33, 4.03], "O62": [2.44, 7.03, 6.97], "O63": [10.72, 1.42, 1.46], "O64": [1.68, 9.3, 5.96], "O65": [4.7, 5.42, 4.09], "O66": [1.8, 1.4, 8.53], "O67": [9.22, 4.8, 8.84], "O68": [4.54, 5.96, 8.07], "O69": [8.6, 1.27, 3.06], "O70": [7.46, 11.13, 0.4], "O71": [6.77, 7.05, 7.12], "O72": [10.57, 1.37, 6.57], "Si73": [7.89, 2.45, 3.93], "Si74": [8.23, 4.77, 2.11], "Si75": [3.82, 0.72, 2.11], "Si76": [6.12, 0.23, 0.39], "Si77": [1.97, 6.35, 1.17], "Si78": [8.0, 2.65, 11.69], "Si79": [2.95, 5.78, 7.85], "Si80": [3.76, 11.54, 11.54], "Si81": [0.41, 1.15, 5.37], "Si82": [2.25, 11.88, 8.77], "Si83": [7.95, 3.77, 8.85], "Si84": [1.83, 7.72, 5.65], "Si85": [2.46, 10.69, 6.08], "Si86": [10.61, 7.2, 6.61], "Si87": [1.05, 2.46, 9.49], "Si88": [10.56, 6.99, 1.92], "Si89": [4.66, 11.19, 4.19], "Si90": [10.52, 4.55, 7.9], "Si91": [2.54, 3.59, 5.66], "Si92": [7.95, 9.63, 0.71], "Si93": [9.93, 8.66, 9.0], "Si94": [10.43, 6.55, 10.97], "Si95": [10.15, 0.79, 2.86], "Si96": [11.5, 10.68, 10.33], "Si97": [10.6, 9.87, 1.92], "Si98": [6.05, 6.09, 3.54], "Si99": [10.74, 1.23, 11.89], "Si100": [1.75, 9.32, 0.18], "Si101": [3.17, 5.84, 3.8], "Si102": [6.7, 8.92, 3.54], "Si103": [7.73, 7.46, 10.43], "Si104": [1.66, 4.98, 10.49], "Si105": [4.8, 2.09, 4.31], "Si106": [9.32, 2.41, 6.65], "Si107": [7.63, 7.13, 5.74], "Ba108": [6.13, 6.09, 8.27]}}, "gap_in_hse06_ev": 7.47, "gap_in_r2scan_ev": 6.37, "levels": [{"charges": "0/−1", "above_valence_edge_in_hse06_ev": 3.45, "below_conduction_edge_in_hse06_ev": 4.02, "above_valence_edge_in_r2scan_ev": 2.18, "notes_on_hse06": ["Here the spin changes on the atoms beside the Ba, and hardly on the Ba itself."]}, {"charges": "−1/−2", "above_valence_edge_in_hse06_ev": 3.61, "below_conduction_edge_in_hse06_ev": 3.86, "above_valence_edge_in_r2scan_ev": 2.89, "notes_on_hse06": ["Here the spin changes on the atoms beside the Ba, and hardly on the Ba itself."]}], "vertical_levels": [{"from_charge": "−1", "to_charge": "0", "above_valence_edge_in_hse06_ev": 1.61, "below_conduction_edge_in_hse06_ev": 5.86}, {"from_charge": "−1", "to_charge": "−2", "above_valence_edge_in_hse06_ev": 5.41, "below_conduction_edge_in_hse06_ev": 2.06}, {"from_charge": "−2", "to_charge": "−1", "above_valence_edge_in_hse06_ev": 2.67, "below_conduction_edge_in_hse06_ev": 4.8}], "states_in_hse06": [{"charge": "0", "unpaired_electrons": 0, "carriers": "on or beside the defect", "lowest_of_the_charges_tried_at_fermi_levels": "below 3.45 eV", "formation_energy_in_r2scan_ev": 5.79, "bonds_of_the_added_Ba": "O at 2.33, O at 2.45, O at 2.75, O at 2.93, O at 2.97 Å", "new_bonds_between_anions": ["O48–O68 at 1.44 Å"], "other_minima": [{"uncorrected_energy_over_this_in_hse06_ev": 0.64, "unpaired_electrons": 2, "carriers": "some trapped elsewhere in the film"}, {"uncorrected_energy_over_this_in_hse06_ev": 2.24, "unpaired_electrons": 0}], "unpaired_electrons_tried_in_either_method": [0, 2], "starts": {"HSE06": 3, "r²SCAN": 17}, "largest_force_ev_per_angstrom": 0.023, "relaxed_positions_of_atoms_that_moved_over_0.15_angstrom": {"O1": [6.45, 6.76, 10.34], "O2": [3.0, 5.59, 9.41], "O3": [4.07, 2.84, 5.33], "O4": [10.16, 8.71, 7.43], "O5": [5.91, 7.73, 3.05], "O6": [7.37, 6.13, 4.59], "O7": [0.75, 7.11, 6.17], "O8": [9.15, 6.27, 10.78], "O11": [10.85, 7.93, 9.73], "O12": [8.6, 3.71, 3.05], "O13": [9.6, 10.13, 0.83], "O14": [0.55, 6.04, 1.86], "O15": [1.85, 3.46, 10.06], "O16": [2.89, 0.56, 0.87], "O17": [8.99, 1.59, 11.54], "O18": [7.25, 3.17, 10.18], "O19": [2.37, 5.26, -0.01], "O20": [8.26, 8.3, 9.33], "O21": [5.22, 0.56, 4.79], "O23": [9.94, 10.27, 9.68], "O24": [10.57, 6.12, 7.87], "O25": [3.7, 11.4, 3.13], "O26": [9.95, 3.9, 6.69], "O27": [8.04, 8.64, 4.29], "O29": [7.97, 3.91, 0.53], "O30": [3.04, 6.13, 2.37], "O31": [2.48, 0.09, 10.38], "O32": [2.9, 11.64, 7.71], "O33": [11.89, 5.79, 10.65], "O34": [10.65, 7.56, 0.28], "O35": [8.3, 2.38, 5.35], "O36": [7.96, 8.37, 11.89], "O37": [2.98, 10.16, -0.11], "O38": [9.31, 5.92, 1.87], "O39": [6.52, 1.6, 12.04], "O40": [8.12, 2.4, 7.86], "O41": [0.81, 10.91, 8.87], "O42": [5.87, 10.1, 4.14], "O43": [2.87, 7.32, 4.71], "O44": [5.12, 11.66, 11.13], "O45": [9.64, 6.99, 5.54], "O46": [11.19, 11.93, 11.28], "O47": [2.39, 4.69, 4.57], "O48": [5.76, 3.87, 8.1], "O49": [2.71, 4.15, 7.12], "O50": [1.35, 11.71, 5.64], "O51": [7.31, 9.75, 2.04], "O52": [5.35, 0.06, 1.67], "O53": [3.94, 1.92, 2.91], "O54": [6.32, 2.65, 3.73], "O55": [11.39, 2.44, 11.36], "O56": [10.4, 11.09, 3.09], "O57": [10.74, 3.77, 9.16], "O58": [3.89, 10.7, 5.61], "O60": [0.86, 9.36, 10.92], "O62": [3.25, 6.8, 7.2], "O63": [10.57, 1.23, 1.56], "O64": [2.18, 9.22, 6.59], "O65": [4.83, 5.59, 4.12], "O66": [0.92, 1.45, 8.79], "O67": [8.35, 4.88, 8.48], "O68": [5.18, 5.17, 7.84], "O69": [8.56, 1.1, 3.18], "O70": [7.39, 11.14, -0.14], "O71": [7.29, 7.76, 6.68], "Si74": [8.17, 4.75, 1.9], "Si75": [3.87, 0.5, 2.15], "Si76": [5.97, 0.15, 0.17], "Si78": [7.73, 2.58, 11.6], "Si79": [3.49, 5.32, 7.89], "Si80": [3.54, 11.58, 11.52], "Si82": [1.9, 12.09, 8.9], "Si83": [7.34, 3.62, 8.65], "Si84": [2.26, 7.65, 6.16], "Si85": [2.5, 10.81, 6.37], "Si86": [10.62, 7.3, 6.76], "Si87": [0.48, 2.67, 9.75], "Si88": [10.52, 6.98, 1.78], "Si89": [4.75, 11.19, 4.37], "Si90": [9.92, 4.68, 8.09], "Si92": [8.02, 9.85, 0.61], "Si93": [9.75, 8.82, 8.99], "Si94": [10.67, 6.81, 10.86], "Si95": [10.12, 0.66, 3.01], "Si98": [6.19, 6.2, 3.5], "Si99": [10.49, 1.27, 12.01], "Si101": [3.26, 5.93, 3.94], "Si102": [6.8, 9.05, 3.37], "Si103": [7.87, 7.32, 10.64], "Si104": [1.98, 4.98, 10.53], "Si105": [4.91, 2.04, 4.21], "Si107": [8.06, 7.4, 5.37], "Ba108": [5.7, 8.0, 8.37]}}, {"charge": "−1", "unpaired_electrons": 1, "carriers": "on or beside the defect", "lowest_of_the_charges_tried_at_fermi_levels": "above 3.45 eV and below 3.61 eV", "formation_energy_in_r2scan_ev": 7.97, "correction_included_in_hse06_ev": 0.24, "bonds_of_the_added_Ba": "O at 2.50, O at 2.52, O at 2.56, O at 2.69, O at 2.88, O at 3.14, O at 3.21 Å", "atoms_with_most_spin": [{"atom": "O68", "spin": 0.84, "from_the_added_atom_angstrom": 2.7, "bonds": "Si at 1.64, Ba at 2.69 Å"}], "other_minima": [{"uncorrected_energy_over_this_in_hse06_ev": -0.17, "unpaired_electrons": 1, "carriers": "some trapped elsewhere in the film"}, {"uncorrected_energy_over_this_in_hse06_ev": 0.29, "unpaired_electrons": 1}], "unpaired_electrons_tried_in_either_method": [1], "starts": {"HSE06": 4, "r²SCAN": 14}, "largest_force_ev_per_angstrom": 0.023, "relaxed_positions_of_atoms_that_moved_over_0.15_angstrom": {"O1": [6.25, 6.78, 10.24], "O2": [1.87, 5.77, 9.33], "O6": [7.2, 6.29, 4.78], "O7": [0.68, 7.25, 5.52], "O8": [8.78, 6.27, 11.11], "O9": [1.5, 2.29, 5.42], "O11": [10.76, 7.39, 9.77], "O13": [9.41, 9.99, 0.92], "O15": [1.89, 3.39, 10.27], "O16": [2.94, 0.65, 0.91], "O17": [9.03, 1.58, 11.73], "O18": [7.72, 3.33, 10.22], "O20": [8.31, 7.92, 9.12], "O21": [5.13, 0.62, 4.97], "O23": [10.05, 9.86, 9.62], "O24": [11.03, 5.93, 7.39], "O25": [3.83, 11.45, 3.12], "O26": [10.15, 3.71, 6.44], "O27": [8.07, 8.59, 3.89], "O29": [8.04, 3.89, 0.75], "O30": [3.13, 6.05, 2.28], "O31": [2.5, -0.02, 10.4], "O32": [2.99, 11.34, 7.72], "O33": [11.34, 5.26, 11.12], "O34": [10.58, 7.51, 0.35], "O36": [7.77, 8.66, 11.49], "O39": [6.52, 1.79, 11.9], "O40": [8.67, 2.24, 8.02], "O41": [0.73, 11.03, 8.87], "O42": [6.07, 10.28, 4.06], "O43": [3.04, 7.31, 4.61], "O44": [5.14, 11.74, 11.2], "O45": [9.57, 7.0, 5.37], "O46": [10.92, 11.63, 11.3], "O48": [6.51, 3.92, 7.85], "O49": [2.33, 4.17, 7.06], "O50": [1.6, 11.69, 5.5], "O51": [6.93, 9.65, 1.75], "O52": [5.45, 0.34, 1.69], "O53": [3.95, 2.0, 3.05], "O55": [11.42, 2.03, 10.98], "O56": [10.36, 11.13, 3.04], "O57": [11.23, 3.69, 8.83], "O58": [4.01, 10.51, 5.54], "O62": [2.82, 6.77, 7.13], "O63": [10.76, 1.15, 1.45], "O64": [2.08, 9.19, 6.41], "O65": [4.84, 5.48, 4.09], "O66": [1.4, 1.42, 8.58], "O67": [8.89, 4.81, 8.45], "O68": [4.16, 5.03, 8.72], "O70": [7.46, 11.38, -0.11], "O71": [7.43, 8.27, 6.48], "O72": [10.68, 1.2, 6.5], "Si75": [3.94, 0.63, 2.19], "Si76": [6.0, 0.35, 0.17], "Si78": [7.86, 2.68, 11.66], "Si79": [2.73, 5.41, 8.01], "Si80": [3.58, 11.61, 11.59], "Si81": [0.52, 1.0, 5.31], "Si82": [2.04, 11.96, 8.85], "Si83": [7.8, 3.54, 8.62], "Si84": [2.17, 7.66, 5.93], "Si85": [2.62, 10.7, 6.28], "Si86": [10.72, 7.22, 6.46], "Si87": [0.74, 2.5, 9.58], "Si89": [4.84, 11.21, 4.38], "Si90": [10.33, 4.55, 7.8], "Si92": [7.87, 9.93, 0.48], "Si93": [9.82, 8.42, 8.94], "Si96": [11.37, 10.53, 10.24], "Si98": [6.15, 6.26, 3.56], "Si99": [10.52, 1.08, 11.91], "Si101": [3.3, 5.88, 3.87], "Si102": [6.7, 9.08, 3.21], "Si103": [7.65, 7.36, 10.54], "Si104": [1.52, 4.9, 10.66], "Si106": [9.45, 2.25, 6.61], "Si107": [8.07, 7.64, 5.22], "Ba108": [6.22, 6.47, 7.76]}}, {"charge": "−2", "unpaired_electrons": 0, "lowest_of_the_charges_tried_at_fermi_levels": "above 3.61 eV", "formation_energy_in_r2scan_ev": 10.86, "correction_included_in_hse06_ev": 1.31, "bonds_of_the_added_Ba": "O at 2.35, O at 2.58, O at 2.63, O at 2.66, O at 2.86, O at 2.89, O at 3.15 Å", "other_minima": [{"uncorrected_energy_over_this_in_hse06_ev": 0.14, "unpaired_electrons": 0}], "unpaired_electrons_tried_in_either_method": [0], "starts": {"HSE06": 2, "r²SCAN": 10}, "largest_force_ev_per_angstrom": 0.01, "relaxed_positions_of_atoms_that_moved_over_0.15_angstrom": {"O1": [6.43, 6.55, 10.4], "O2": [2.56, 5.58, 9.43], "O4": [10.24, 8.51, 7.37], "O5": [5.64, 7.81, 3.13], "O6": [7.09, 6.29, 4.77], "O7": [0.46, 7.48, 5.33], "O8": [9.03, 6.15, 10.99], "O9": [1.56, 2.29, 5.45], "O11": [10.88, 7.49, 9.68], "O13": [9.39, 10.12, 0.95], "O14": [0.53, 6.06, 1.86], "O15": [1.92, 3.3, 10.42], "O16": [2.95, 0.64, 0.92], "O17": [8.97, 1.43, 12.07], "O18": [8.12, 3.16, 10.29], "O19": [2.43, 5.32, 0.08], "O20": [8.35, 7.89, 9.18], "O21": [5.1, 0.63, 5.01], "O23": [10.02, 9.9, 9.6], "O24": [10.88, 5.98, 7.29], "O25": [3.85, 11.47, 3.12], "O26": [10.35, 3.59, 6.48], "O27": [7.99, 8.6, 3.91], "O29": [7.94, 3.84, 0.8], "O30": [2.97, 6.28, 2.47], "O31": [2.41, -0.01, 10.41], "O32": [2.95, 11.5, 7.68], "O33": [11.71, 5.48, 11.07], "O34": [10.57, 7.6, 0.29], "O35": [8.47, 2.15, 5.46], "O36": [7.93, 8.48, 11.62], "O37": [2.94, 10.22, 0.01], "O38": [9.33, 5.93, 1.97], "O39": [6.51, 1.72, 11.77], "O40": [8.87, 2.06, 8.05], "O41": [0.73, 11.0, 8.81], "O42": [6.06, 10.32, 4.04], "O43": [2.98, 7.3, 4.89], "O44": [5.07, 11.72, 11.14], "O45": [9.43, 6.98, 5.34], "O46": [10.97, 11.69, 11.24], "O48": [6.52, 3.49, 8.12], "O49": [2.24, 4.16, 7.15], "O50": [1.7, 11.7, 5.37], "O51": [6.9, 9.64, 1.73], "O52": [5.46, 0.31, 1.61], "O53": [4.03, 2.0, 3.02], "O54": [6.42, 2.57, 3.95], "O55": [11.23, 2.17, 11.03], "O56": [10.41, 11.14, 3.08], "O57": [11.27, 3.88, 8.94], "O58": [4.03, 10.49, 5.57], "O60": [0.96, 9.29, 10.77], "O61": [11.35, 1.31, 3.95], "O62": [1.91, 6.87, 7.35], "O63": [10.88, 1.09, 1.47], "O64": [1.98, 9.29, 6.44], "O66": [1.23, 1.46, 8.67], "O67": [8.87, 4.65, 8.34], "O68": [4.23, 5.81, 7.24], "O69": [8.77, 1.3, 3.09], "O70": [7.36, 11.24, -0.24], "O71": [7.33, 8.24, 6.52], "O72": [10.76, 1.08, 6.43], "Si75": [3.97, 0.63, 2.18], "Si76": [5.97, 0.28, 0.07], "Si79": [2.81, 5.59, 7.81], "Si80": [3.52, 11.61, 11.58], "Si81": [0.61, 1.0, 5.27], "Si82": [1.98, 12.01, 8.85], "Si83": [7.94, 3.29, 8.69], "Si84": [1.9, 7.74, 6.01], "Si85": [2.63, 10.75, 6.28], "Si86": [10.6, 7.28, 6.37], "Si87": [0.68, 2.59, 9.68], "Si89": [4.83, 11.23, 4.41], "Si90": [10.37, 4.55, 7.78], "Si92": [7.87, 9.87, 0.47], "Si93": [9.82, 8.45, 8.91], "Si94": [10.58, 6.61, 10.99], "Si95": [10.28, 0.7, 2.92], "Si96": [11.36, 10.55, 10.19], "Si98": [6.06, 6.28, 3.55], "Si99": [10.52, 1.08, 11.97], "Si100": [1.61, 9.3, 0.13], "Si101": [3.22, 5.95, 4.03], "Si102": [6.64, 9.09, 3.2], "Si103": [7.8, 7.21, 10.6], "Si104": [1.88, 4.89, 10.7], "Si105": [4.93, 2.12, 4.4], "Si106": [9.58, 2.17, 6.62], "Si107": [7.94, 7.63, 5.24], "Ba108": [6.47, 6.13, 7.85]}}], "notes_on_the_results": {"warnings": ["HSE06 often shares a hole between two O in silica, as at five of our six sites of Al there, where spin resonance finds it on one."]}}